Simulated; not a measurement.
{"formula": "Sc13In2", "space_group": "P-1", "property": "electric field gradients and quadrupole couplings", "method": {"name": "r²SCAN", "program": "dft", "known_error": "In our tests on 74 crystals, none a known magnet or with a U, 83 quadrupole couplings lay typically 10% from the measured ones, but small ones can be far off, and in four salts with nearly degenerate d orbitals Fe's Mössbauer splittings were mostly 1.6 to 3 times too large."}, "notes": ["The gradients are for atoms at rest. Vzz is the tensor's principal value of largest size. A coupling is the size of eQVzz/h, for the isotope's tabulated quadrupole moment Q (Stone, IAEA, INDC(NDS)-0833, 2021). A site's number counts its element's sites in the structure's order.", "Spin–orbit coupling is left out, which can move the gradients at and beside In. In our tests it moved some heavy elements' by next to nothing, and Bi's in Bi₂Se₃ by over half.", "The gradients are those of the magnetic state, whose order, uneven filling of the orbitals or slight distortion can give a site a gradient or an asymmetry that the structure's symmetry forbids. Where it makes a site's atoms differ, the largest is given. An NQR line leaves out the hyperfine field of that order, which would split it.", "The remaining notes are on the crystal's structure and ground state.", "r²SCAN can give a metal moments that are too large, or that the real one lacks, and can choose the wrong order."], "caution": "Some of these results are doubtful; see the notes after them.", "values": {"sites": {"Sc1": {"Vzz_1e21_V_per_m2": 0.99, "asymmetry": 0.85, "isotope": "45Sc", "quadrupole_coupling_size_MHz": 5.24, "highest_NQR_line_MHz": 1.04}, "Sc2": {"Vzz_1e21_V_per_m2": -0.43, "asymmetry": 0.74, "isotope": "45Sc", "quadrupole_coupling_size_MHz": 2.27, "highest_NQR_line_MHz": 0.459}, "Sc3": {"Vzz_1e21_V_per_m2": 1.05, "asymmetry": 0.48, "isotope": "45Sc", "quadrupole_coupling_size_MHz": 5.56, "highest_NQR_line_MHz": 1.16}, "Sc4": {"Vzz_1e21_V_per_m2": -0.36, "asymmetry": 0.67, "isotope": "45Sc", "quadrupole_coupling_size_MHz": 1.91, "highest_NQR_line_MHz": 0.391}, "Sc5": {"Vzz_1e21_V_per_m2": -1.75, "asymmetry": 0.91, "isotope": "45Sc", "quadrupole_coupling_size_MHz": 9.29, "highest_NQR_line_MHz": 1.81}, "Sc6": {"Vzz_1e21_V_per_m2": -1.16, "asymmetry": 0.29, "isotope": "45Sc", "quadrupole_coupling_size_MHz": 6.16, "highest_NQR_line_MHz": 1.31}, "Sc7": {"Vzz_1e21_V_per_m2": -1.06, "asymmetry": 0.72, "isotope": "45Sc", "quadrupole_coupling_size_MHz": 5.66, "highest_NQR_line_MHz": 1.15}, "In": {"Vzz_1e21_V_per_m2": -3.59, "asymmetry": 0.62, "Vzz_axis": "at 61° to its shortest bond (to Sc)", "isotope": "115In", "quadrupole_coupling_size_MHz": 67.0, "highest_NQR_line_MHz": 10.8}}}, "structure": {"cell": {"a": 6.233, "b": 7.962, "c": 8.177, "alpha": 66.77, "beta": 78.9, "gamma": 82.69}, "sites": [["Sc", "1a", 0, 0, 0], ["Sc", "2i", 0.1205, 0.4804, 0.7542], ["Sc", "2i", 0.2002, 0.2196, 0.1595], ["Sc", "2i", 0.2624, 0.939, 0.5835], ["Sc", "2i", 0.3165, 0.6608, 0.9743], ["Sc", "2i", 0.3741, 0.4116, 0.3904], ["Sc", "2i", 0.477, 0.1426, 0.7962], ["In", "2i", 0.063, 0.7653, 0.3815]], "relaxed_in": "r²SCAN", "starting_structure": "a calculated one from the Alexandria database"}, "ground_state": {"method": "r²SCAN", "program": "dft", "energy_above_hull_meV_per_atom": 77, "magnetic_order": "ferromagnetic"}, "notes_on_the_results": {"notes": ["By Löwdin's projections, In's p orbital along the axis of Vzz holds 1.03 electrons, and the two across it 1.03 each on average. These counts move charge from anions to cations, so they compare only between sites with like neighbours, and to about 0.03 electron. In our tests an imbalance of under 0.2 electron followed the gradient poorly.", "At Sc1, Sc2, Sc3, Sc4, Sc5, Sc6 and Sc7, a coarser mesh of k-points may change the gradient by up to a quarter, or by 0.04 × 10²¹ V/m² where it is small.", "Where the asymmetry is near 1, Vzz's sign and axis say little."]}, "run_times": {"this_property": ["r²SCAN single point with electric field gradients, 2 runs (15 atoms, spin-polarised): 2.4 min (280 k-points) and 5.2 min (539 k-points) on 16 vCPUs.", "r²SCAN single point (15 atoms, 280 k-points, spin-polarised): 3.6 min on 16 vCPUs (AMD EPYC).", "Together these used 3.0 vCPU-hours."]}}